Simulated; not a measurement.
{"formula": "Ca2Au7Ga", "space_group": "P-4m2", "property": "Bader charges", "method": {"name": "r²SCAN, with Bader's analysis of the density", "program": "our DFT code", "known_error": "In our tests on over 100 crystals, our DFT code's and VASP's mean charges of an element differed by 0.01 e in the median, and by about 0.3 e at most, in perchlorates, where our DFT code's match a calculation with all the electrons."}, "notes": ["Sites are numbered by element in the order of the structure's list, and are given only where an element's atoms differ by 0.05 e or more.", "A Bader charge is not an oxidation state: in a salt it's usually smaller, and in an alloy it also counts how the atoms share the space.", "Our own script averages the atoms' charges, and gives any maximum of the density on a bond between two like atoms of a non-metal or metalloid to those atoms.", "Electrons between the atoms, as in an electride, count as an atom's unless the density has a maximum there.", "The values leave out spin–orbit coupling."], "values": {"mean_charges_e": {"Ca": 1.49, "Au": -0.51, "Ga": 0.59}, "charges_of_unlike_sites_e": {"Au1": -0.17, "Au2": -0.17, "Au3": -0.46, "Au4": -0.76, "Au5": -0.62}, "mean_basin_volumes_Å3": {"Ca": 13.8, "Au": 23.8, "Ga": 15.3}}, "structure": {"cell": {"a": 3.972, "c": 13.284}, "sites": [["Ca", "2g", 0, 0.5, 0.2485], ["Au", "1a", 0, 0, 0], ["Au", "1b", 0.5, 0.5, 0], ["Au", "1c", 0.5, 0.5, 0.5], ["Au", "2g", 0, 0.5, 0.6457], ["Au", "2g", 0, 0.5, 0.8478], ["Ga", "1d", 0, 0, 0.5]], "relaxed_in": "r²SCAN", "starting_structure": "a calculated one from the Alexandria database"}, "ground_state": {"method": "r²SCAN", "program": "our DFT code", "energy_above_hull_meV_per_atom": 75, "magnetic_order": "none"}, "run_times": {"this_property": ["Our DFT code, r²SCAN single point with Bader charges (10 atoms, 486 k-points): 1.7 min on 4 vCPUs (Intel Xeon)."]}}